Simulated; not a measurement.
{"formula": "Cs2AgCaBr5", "space_group": "Cmc2_1", "property": "effective masses", "method": {"name": "r²SCAN+rVV10 without spin–orbit coupling or phonons, as the bare bands' conductivity masses, averaged over each edge's carriers at 300 K", "program": "The DFT code and BoltzTraP2 26.3.1", "known_error": "In our tests against HSE06 with spin–orbit coupling, r²SCAN's mean masses were 8% off for the electrons of 12 semiconductors and 13% off for the holes of nine, which were mostly too light."}, "notes": ["A carrier's mass is the harmonic mean over directions.", "The distance to the next band is the least at one k-point, among the states within 0.1 eV of the edge.", "Values are capped at 50 mₑ. A heavier mass is only rough, and the interpolation's noise can make it far too light.", "The remaining notes are on the crystal's structure and ground state.", "r²SCAN+rVV10 puts Cu's and Ag's filled d levels too high, so such a compound's gap is typically 1 to 2 eV too narrow, and can close."], "values": {"electron_mass_mₑ": 0.41, "electron_masses_by_direction_mₑ": {"along a": 0.34, "along c": 0.41, "along b": 0.53}, "electron_density_of_states_mass_mₑ": 0.41, "effective_density_of_conduction_states_at_300_K_per_cm3": 6.5e+18, "conduction_bottom_at": "Γ", "distance_to_the_next_conduction_band_eV": 0.58, "hole_mass_mₑ": 2.6, "hole_masses_by_direction_mₑ": {"along a": 1.3, "along c": 2.6, "along b": "over 50"}, "hole_density_of_states_mass_mₑ": 3.5, "effective_density_of_valence_states_at_300_K_per_cm3": 1.7e+20, "valence_top_at": "Γ", "distance_to_the_next_valence_band_eV": 0.0}, "structure": {"cell": {"a": 4.457, "b": 20.186, "c": 14.309}, "sites": [["Cs", "4a", 0, 0.113, 0], ["Cs", "4a", 0, 0.1319, 0.3741], ["Ag", "4a", 0, 0.4502, 0.2391], ["Ca", "4a", 0, 0.2017, 0.6727], ["Br", "4a", 0, 0.0587, 0.6358], ["Br", "4a", 0, 0.2904, 0.0406], ["Br", "4a", 0, 0.3108, 0.309], ["Br", "4a", 0, 0.3416, 0.6846], ["Br", "4a", 0, 0.5022, 0.4047]], "relaxed_in": "r²SCAN+rVV10", "starting_structure": "a calculated one from the Alexandria database"}, "ground_state": {"method": "r²SCAN+rVV10", "program": "dft", "energy_above_hull_meV_per_atom": 26, "magnetic_order": "none"}, "notes_on_the_results": {"notes": ["Holes, whose edge lies at Γ: 1.28 mₑ along a, 2.62 along c and 280 along b, with a harmonic mean of 2.58. Their density-of-states mass, with all bands and valleys, is 3.52 mₑ. At the edge's own wavevector, the next band lies 0.16 eV lower. Among the states within 0.1 eV of the edge, that vertical distance falls to zero."]}, "run_times": {"this_property": ["r²SCAN+rVV10 single point with band energies, 6 runs (18 atoms, 20 k-points): from 16 s (bands at 26 k-points) to 2.1 min (bands at 320 k-points) on 16 vCPUs, summing to 5.5 min.", "BoltzTraP2, band interpolation and Boltzmann transport (18 atoms, 6 bands, 286 irreducible k-points): 5 s on 4 vCPUs (AMD EPYC).", "Together these used 89 vCPU-minutes."]}}